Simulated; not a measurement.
{"formula": "CdHfBr6", "space_group": "P-31c", "property": "effective masses", "method": {"name": "r²SCAN+rVV10 without spin–orbit coupling or phonons, as the bare bands' conductivity masses, averaged over each edge's carriers at 300 K", "program": "The DFT code and BoltzTraP2 26.3.1", "known_error": "We have no test on bands as narrow as its holes', whose masses depend strongly on the functional, and whose real carriers often hop as small polarons, while in our tests the electrons' masses of 12 semiconductors were 8% off HSE06's."}, "notes": ["A carrier's mass is the harmonic mean over directions.", "The distance to the next band is the least at one k-point, among the states within 0.1 eV of the edge.", "Coordinates of k are in the reciprocal axes of the conventional cell.", "The remaining notes are on the crystal's structure and ground state.", "The gap of a halide in r²SCAN+rVV10 is typically 25 to 35% too narrow, by our tests.", "With spin–orbit coupling a gap in r²SCAN+rVV10 is usually too narrow, so it needn't be nearer the real one than the gap without."], "caution": "Some of these results are doubtful; see the notes after them.", "values": {"electron_mass_mₑ": 2.4, "electron_masses_by_direction_mₑ": {"in the ab plane": 1.6, "along c": 24}, "electron_density_of_states_mass_mₑ": 3.3, "effective_density_of_conduction_states_at_300_K_per_cm3": 1.5e+20, "conduction_bottom_at": "Γ", "distance_to_the_next_conduction_band_eV": 0.0, "hole_mass_mₑ": 3.4, "hole_masses_by_direction_mₑ": {"in the ab plane": 2.9, "along c": 4.9}, "hole_density_of_states_mass_mₑ": 11, "effective_density_of_valence_states_at_300_K_per_cm3": 9.5e+20, "valence_top_at": "near k = (0.67, −0.33, 0.17)", "distance_to_the_next_valence_band_eV": 0.0}, "structure": {"cell": {"a": 6.757, "c": 12.451}, "sites": [["Cd", "2a", 0, 0, 0.25], ["Hf", "2c", "1/3", "2/3", 0.25], ["Br", "12i", 0.0222, 0.3509, 0.1264]], "relaxed_in": "r²SCAN+rVV10", "starting_structure": "a calculated one, made by putting other elements into a structure from the Materials Project or the Crystallography Open Database and relaxing it with the learned potential PET-OMat"}, "ground_state": {"method": "r²SCAN+rVV10", "program": "dft", "energy_above_hull_meV_per_atom": 0, "magnetic_order": "none"}, "notes_on_the_results": {"notes": ["With spin–orbit coupling the valence top is at Γ, so the holes' masses may differ from these."]}, "run_times": {"this_property": ["r²SCAN+rVV10 single point with band energies, 5 runs (16 atoms, 32 k-points): from 5 s (bands at 24 k-points) to 29 s (bands at 320 k-points) on 16 vCPUs, summing to 99 s.", "r²SCAN+rVV10 single point with band energies (16 atoms, 32 k-points, bands at 1 k-point): 12 s on 4 vCPUs (Intel Xeon).", "BoltzTraP2, band interpolation and Boltzmann transport (16 atoms, 13 bands, 227 irreducible k-points): 4 s on 4 vCPUs (AMD EPYC).", "Together these used 27 vCPU-minutes."]}}